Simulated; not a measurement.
{"material": "amorphous SiO₂/largely crystalline HfO₂ with an oxide layer of 75% B and 25% Hg", "family": "dipole layers between amorphous silica and largely crystalline hafnia", "design": {"dopant": "Hg", "codopant": "B", "share": 75}, "added_cations_1e14_per_cm2": {"B": 5.44, "Hg": 1.81}, "method": "Learned potentials made this structure. NEP89 quenched the two films, and PET-MAD relaxed them, and then, with every mass set to 25 u, melted the middle of the stack at 5000 K, held it at 3200 K for 4.5 ps, cooled it to 1400 K in 9 ps and then to 100 K, and relaxed it. r²SCAN at 500 eV (PAW, Γ point, dipole correction) then relaxed it for up to 12 steps, towards 0.12 eV/Å. Atoms tagged 0 stayed where the potentials put them, and those tagged 2 moved as one body. The undoped stacks' and crystalline oxides' values were calculated beforehand in the DFT code, with the same PAW files. A threshold shift is the vacuum step of a blank, which is the same stack with a layer of HfO₂, less this stack's.", "check_against_measurements": "This method missed its check: for six elements, differences between mean shifts were 0.32 V off, where 0.25 was allowed and predicting no change gives 0.44. That supports a large change's direction, and not its size. The other quantities are unchecked. No measured shift was compared for B. No measured shift was compared for Hg.", "limits": "There is no silicon channel, gate metal or fixed charge, and the layer was put at the interface by hand. The potentials have no explicit long-range electrostatics. PET-MAD's energies favour large dipoles more than r²SCAN's do, so it probably exaggerates differences between layers. The slab's free faces can set its gap. The melt's height is fixed by an assumed volume for each oxide, which the added thickness mostly repeats.", "note": "This is one small glass. Its step scatters from glass to glass by 0.6 to 1.2 V, depending on the layer, so only the mean of many is a prediction. A state's shares are as the DFT code divides it among the atoms, and another division would give other shares.", "zero_of_the_shifts": "The blank only adds HfO₂ to HfO₂, which should shift nothing, yet its vacuum step lies 0.26 ± 0.05 V from that of the stack with no layer, for an unknown cause. So the zero of these shifts is unsure by about that much, and those from the blank were mostly more negative than the measured ones.", "threshold_shift_of_all_cells_V": {"mean": -0.563, "standard_error": 0.1, "cells": 96, "mean_from_the_stack_with_no_layer": -0.303}, "r2SCAN": {"vacuum_step_hafnia_less_silica_eV": -2.157, "slab_gap_eV": 2.862, "highest_filled_state_shares": {"O": 0.95, "Si": 0.01, "Hf": 0.03, "B": 0.0, "Hg": 0.0}, "lowest_empty_state_shares": {"O": 0.49, "Si": 0.0, "Hf": 0.09, "B": 0.01, "Hg": 0.41}, "threshold_shift_V": 1.423, "largest_force_left_eV_per_angstrom": 0.115, "dopants": {"B": {"effective_coordination_number": 2.98, "oxygen_bond_angstrom": 1.367, "share_of_its_oxygens_on_Si": 0.35, "share_of_its_oxygens_on_Hf": 0.59}, "Hg": {"effective_coordination_number": 2.37, "oxygen_bond_angstrom": 2.114, "share_of_its_oxygens_on_Si": 0.2, "share_of_its_oxygens_on_Hf": 1.0}}, "Si_O_Si_bridges": 39, "oxygens_on_one_Si": 18, "O_O_bonds": 0}, "structure_from_the_learned_potentials": {"cell_angstrom": [10.5, 10.5, 29.0], "elements": "O O Si O O O O O O O Si O O O Si Si O O Si Si O O Si Si O O Si O Si Si O Si Si Si Si Si O Si Si O Si O Si O O O O O Si O O O O O O Si O O O O O O O Si O O Si O O O O O O Hf Hf Hf O O O Hf O O O O O Hf O O O Hf Hf Hf O O O Hf O O O O O Hf O O O O O O O Hf O O O O Hf O Hf O O Hf Hf O O O Hf O O O O O Hf O Hf Hf Hf Hf O Hf O O O Hf O Hf B B O B B O O O O B O O O O Hg B O Hg O", "tags": "1010001011010010111101101000001110001111111110101111000010000010000101112211222121112211111212222121121221212212111112122111222222211112111222211111111111111111111", "positions_angstrom": [[8.512, 8.88, 10.088], [10.096, 2.97, 6.125], [1.332, 9.731, 11.235], [10.276, 7.886, 8.248], [8.275, 9.634, 7.605], [0.673, 5.413, 7.367], [8.192, 4.209, 10.61], [6.567, 9.819, 5.46], [0.808, 6.436, 9.846], [3.822, 8.224, 11.915], [7.968, 6.648, 6.474], [7.94, 6.218, 16.335], [10.433, 0.871, 7.67], [6.603, 4.826, 8.466], [7.58, 9.529, 11.265], [10.237, 1.318, 6.115], [5.347, 7.54, 13.808], [1.653, 4.247, 9.563], [6.162, 1.125, 17.147], [1.485, 5.323, 10.794], [8.426, 7.992, 5.618], [4.837, 1.382, 11.339], [8.098, 7.154, 15.036], [3.906, 7.888, 8.024], [2.791, 6.168, 11.405], [9.047, 0.356, 5.491], [1.273, 0.52, 8.501], [5.052, 3.951, 6.644], [8.095, 9.594, 5.992], [8.754, 8.41, 8.557], [5.986, 6.937, 11.32], [5.05, 8.233, 10.856], [4.474, 2.579, 10.339], [2.573, 0.771, 5.961], [4.541, 2.48, 7.095], [5.128, 10.182, 6.125], [1.505, 8.174, 11.636], [6.633, 7.224, 12.81], [9.598, 1.059, 11.857], [8.068, 0.482, 11.788], [6.798, 3.943, 9.778], [6.039, 9.505, 10.741], [3.765, 0.86, 12.492], [2.968, 2.922, 10.832], [0.869, 4.577, 12.066], [2.347, 10.496, 7.396], [2.695, 3.492, 16.69], [4.578, 6.407, 7.875], [8.857, 2.944, 9.73], [9.776, 1.839, 10.422], [5.45, 3.84, 10.64], [7.351, 2.449, 9.262], [7.896, 7.128, 8.043], [5.435, 1.147, 6.807], [3.135, 2.264, 6.299], [9.962, 4.317, 7.087], [6.104, 0.88, 15.57], [4.354, 2.448, 8.702], [2.32, 7.533, 7.785], [6.473, 6.124, 6.117], [8.878, 5.3, 6.364], [1.109, 0.936, 5.28], [4.182, 8.316, 9.517], [0.96, 6.769, 8.261], [9.624, 3.639, 8.534], [4.681, 8.892, 7.01], [5.628, 5.337, 7.268], [1.738, 1.935, 9.076], [3.78, 10.468, 5.201], [10.484, 10.207, 11.951], [3.984, 5.445, 18.223], [1.126, 9.903, 9.632], [5.842, 5.634, 21.788], [7.097, 2.132, 23.37], [1.307, 3.109, 13.405], [8.362, 3.322, 18.632], [8.565, 5.636, 21.975], [5.843, 2.133, 21.788], [5.805, 0.383, 23.744], [5.994, 9.206, 19.497], [5.803, 7.389, 23.744], [10.017, 0.312, 16.039], [10.022, 0.547, 20.096], [7.809, 9.799, 19.46], [0.55, 3.885, 23.736], [9.682, 7.384, 22.263], [9.214, 8.501, 17.526], [9.751, 7.083, 20.016], [1.837, 8.53, 15.356], [0.016, 8.908, 15.97], [5.586, 9.579, 14.928], [7.099, 9.131, 23.37], [10.151, 2.15, 18.04], [3.318, 2.135, 21.984], [5.846, 9.13, 21.786], [9.68, 3.884, 22.262], [0.551, 0.384, 23.737], [2.328, 5.833, 16.6], [8.567, 9.134, 21.976], [7.185, 4.921, 18.82], [5.236, 0.668, 20.208], [4.429, 7.387, 22.274], [9.63, 7.609, 14.81], [8.247, 7.383, 23.793], [2.992, 3.885, 23.796], [0.764, 9.938, 17.866], [5.804, 3.887, 23.745], [2.318, 1.629, 18.536], [8.244, 3.884, 23.788], [1.842, 9.133, 23.369], [4.654, 3.901, 20.157], [0.55, 7.384, 23.737], [9.713, 5.095, 18.12], [4.632, 10.373, 13.4], [5.48, 5.777, 19.627], [5.204, 2.331, 17.675], [1.179, 1.511, 16.564], [0.593, 5.628, 21.78], [4.608, 7.515, 20.201], [1.843, 5.632, 23.368], [7.099, 5.634, 23.369], [1.943, 6.655, 18.775], [10.158, 2.068, 12.94], [7.754, 1.525, 17.531], [9.68, 0.385, 22.264], [3.315, 9.137, 21.984], [2.991, 0.385, 23.799], [3.316, 5.636, 21.982], [0.59, 2.132, 21.782], [8.246, 0.383, 23.791], [4.431, 0.385, 22.275], [5.74, 10.176, 17.79], [0.486, 5.494, 19.61], [9.173, 0.044, 18.235], [8.427, 6.725, 18.171], [4.432, 3.887, 22.272], [2.485, 0.269, 15.791], [3.632, 3.201, 18.488], [7.082, 2.333, 19.811], [0.592, 9.13, 21.782], [8.563, 2.134, 21.975], [1.844, 2.134, 23.368], [2.99, 7.385, 23.797], [0.783, 2.178, 19.714], [6.09, 1.733, 20.442], [2.692, 7.52, 11.626], [2.549, 4.685, 14.566], [2.806, 9.434, 15.698], [2.772, 6.036, 17.886], [4.05, 8.949, 15.944], [7.524, 8.575, 12.579], [7.237, 8.514, 15.283], [2.944, 2.009, 13.293], [2.495, 4.62, 15.954], [9.747, 3.68, 20.168], [2.6, 0.098, 11.642], [1.853, 3.941, 19.581], [7.581, 6.282, 13.703], [1.157, 8.979, 19.654], [2.082, 3.005, 9.793], [6.642, 7.371, 18.822], [3.844, 6.217, 14.105], [0.724, 2.848, 15.241]]}, "structure_after_r2SCAN": {"cell_angstrom": [10.5, 10.5, 29.0], "elements": "O O Si O O O O O O O Si O O O Si Si O O Si Si O O Si Si O O Si O Si Si O Si Si Si Si Si O Si Si O Si O Si O O O O O Si O O O O O O Si O O O O O O O Si O O Si O O O O O O Hf Hf Hf O O O Hf O O O O O Hf O O O Hf Hf Hf O O O Hf O O O O O Hf O O O O O O O Hf O O O O Hf O Hf O O Hf Hf O O O Hf O O O O O Hf O Hf Hf Hf Hf O Hf O O O Hf O Hf B B O B B O O O O B O O O O Hg B O Hg O", "tags": "1010001011010010111101101000001110001111111110101111000010000010000101112211222121112211111212222121121221212212111112122111222222211112111222211111111111111111111", "positions_angstrom": [[8.538, 8.888, 10.099], [10.096, 2.97, 6.125], [1.428, 9.734, 11.243], [10.276, 7.886, 8.248], [8.275, 9.634, 7.605], [0.673, 5.413, 7.367], [8.194, 4.265, 10.614], [6.567, 9.819, 5.46], [0.834, 6.434, 9.86], [3.928, 8.164, 11.96], [7.968, 6.648, 6.474], [8.312, 6.228, 16.432], [10.433, 0.871, 7.67], [6.603, 4.826, 8.466], [7.644, 9.57, 11.289], [10.237, 1.318, 6.115], [5.511, 7.556, 13.891], [1.608, 4.218, 9.635], [6.547, 1.004, 17.387], [1.51, 5.331, 10.837], [8.426, 7.992, 5.618], [4.9, 1.409, 11.345], [8.372, 7.209, 15.134], [3.906, 7.888, 8.024], [2.849, 6.159, 11.38], [9.047, 0.356, 5.491], [1.273, 0.52, 8.501], [5.052, 3.951, 6.644], [8.095, 9.594, 5.992], [8.754, 8.41, 8.557], [6.147, 6.963, 11.402], [5.142, 8.203, 10.887], [4.485, 2.583, 10.335], [2.573, 0.771, 5.961], [4.541, 2.48, 7.095], [5.128, 10.182, 6.125], [1.598, 8.179, 11.657], [6.798, 7.271, 12.893], [9.697, 1.104, 11.904], [8.168, 0.515, 11.81], [6.803, 3.961, 9.789], [6.095, 9.51, 10.787], [3.871, 0.844, 12.51], [2.98, 2.887, 10.845], [0.976, 4.609, 12.172], [2.347, 10.496, 7.396], [3.021, 3.395, 16.882], [4.578, 6.407, 7.875], [8.875, 2.991, 9.766], [9.831, 1.948, 10.505], [5.445, 3.858, 10.635], [7.376, 2.462, 9.315], [7.896, 7.128, 8.043], [5.435, 1.147, 6.807], [3.135, 2.264, 6.299], [9.962, 4.317, 7.087], [6.428, 0.797, 15.801], [4.354, 2.448, 8.702], [2.32, 7.533, 7.785], [6.473, 6.124, 6.117], [8.878, 5.3, 6.364], [1.109, 0.936, 5.28], [4.275, 8.258, 9.534], [0.96, 6.769, 8.261], [9.624, 3.639, 8.534], [4.681, 8.892, 7.01], [5.628, 5.337, 7.268], [1.737, 1.929, 9.083], [3.78, 10.468, 5.201], [10.596, 10.26, 11.961], [4.447, 5.328, 18.452], [1.176, 9.908, 9.647], [6.347, 5.526, 22.053], [7.602, 2.024, 23.634], [1.425, 3.113, 13.51], [8.789, 3.218, 18.864], [9.07, 5.528, 22.239], [6.348, 2.024, 22.052], [6.31, 0.275, 24.009], [6.457, 9.095, 19.757], [6.308, 7.28, 24.008], [10.329, 0.269, 16.335], [10.475, 0.461, 20.347], [8.263, 9.692, 19.718], [1.055, 3.776, 24.0], [10.186, 7.276, 22.527], [9.619, 8.404, 17.705], [10.261, 7.011, 20.275], [2.224, 8.329, 15.637], [0.396, 8.894, 16.156], [5.866, 9.625, 14.92], [7.604, 9.022, 23.634], [10.566, 2.075, 18.282], [3.822, 2.027, 22.248], [6.351, 9.021, 22.05], [10.185, 3.776, 22.526], [1.056, 0.275, 24.001], [2.894, 5.75, 16.748], [9.072, 9.025, 22.24], [7.603, 4.806, 18.954], [5.72, 0.567, 20.479], [4.934, 7.279, 22.538], [9.895, 7.731, 14.935], [8.752, 7.274, 24.057], [3.497, 3.776, 24.06], [1.154, 9.829, 18.116], [6.309, 3.778, 24.009], [2.725, 1.555, 18.746], [8.75, 3.776, 24.052], [2.347, 9.025, 23.634], [5.107, 3.784, 20.402], [1.055, 7.276, 24.001], [10.144, 5.015, 18.337], [4.793, 10.443, 13.462], [5.94, 5.659, 19.87], [5.585, 2.206, 17.929], [1.516, 1.515, 16.741], [1.098, 5.52, 22.044], [5.079, 7.385, 20.459], [2.348, 5.524, 23.633], [7.604, 5.526, 23.634], [2.375, 6.497, 18.931], [10.281, 2.07, 13.026], [8.136, 1.421, 17.768], [10.185, 0.277, 22.528], [3.82, 9.028, 22.248], [3.496, 0.277, 24.063], [3.821, 5.528, 22.247], [1.095, 2.024, 22.046], [8.751, 0.275, 24.056], [4.936, 0.277, 22.539], [6.166, 10.07, 18.074], [0.922, 5.405, 19.838], [9.593, -0.049, 18.472], [8.836, 6.61, 18.272], [4.937, 3.778, 22.537], [2.631, 0.152, 15.883], [4.036, 3.125, 18.714], [7.55, 2.248, 20.073], [1.097, 9.021, 22.046], [9.068, 2.025, 22.24], [2.349, 2.026, 23.632], [3.494, 7.276, 24.061], [1.216, 2.087, 19.959], [6.565, 1.632, 20.705], [2.776, 7.5, 11.644], [2.858, 4.588, 14.722], [3.11, 9.352, 15.862], [3.249, 5.924, 18.065], [4.417, 9.058, 16.07], [7.593, 8.686, 12.664], [7.448, 8.507, 15.415], [3.004, 1.967, 13.315], [2.9, 4.523, 16.111], [10.197, 3.598, 20.412], [2.736, 0.04, 11.661], [2.293, 3.843, 19.836], [7.823, 6.387, 13.777], [1.498, 8.866, 19.899], [2.071, 2.982, 9.827], [7.14, 7.251, 19.123], [4.051, 6.2, 14.229], [0.981, 2.778, 15.384]]}, "run_times": ["melt and quench of 2 cells with the learned potential PET-MAD, 64 runs (163 atoms): 2,008 to 6,392 s each on 4 vCPUs (AMD EPYC, Intel Xeon).", "r²SCAN relaxation, 120 runs (163 atoms): 135 to 1,587 s each on 16 vCPUs (AMD EPYC, Intel Xeon).", "HSE06 single point, 3 runs (163 atoms): 745 to 1,022 s each on 16 vCPUs (Intel Xeon)."]}